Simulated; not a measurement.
{"property": "capture of carriers at a defect's level", "host": "β-Si₃N₄", "formula": "Si3N4", "space_group": "P6_3/m", "defect": "Pt on a site of Si", "symbol": "Pt_Si", "level": "(-3/-4)", "series": ["Capture at the levels of Pt_Si in β-Si₃N₄", "Capture at the (-3/-4) level of Pt_Si in β-Si₃N₄, alone and with a neighbouring defect", "Capture at the (-3/-4) level of defects on a site of Si in β-Si₃N₄", "Capture at the (-3/-4) level of Pt on a cation's site, in several hosts"], "method": "Every value is calculated by DFT, and not measured, in our plane-wave PAW DFT code. Each is under its method's name: the screened hybrid HSE06; DD-r²SCAN, which is r²SCAN with a share of 1/ε∞ = 0.248 of unscreened exact exchange; the middle-range hybrid HISS; or plain r²SCAN, whose gap is too narrow. The cell has 168 sites, on r²SCAN's lattice, with one mean-value k-point and smooth cutoffs centred on 480 eV (HSE06 and HISS) and 570 eV (DD-r²SCAN and r²SCAN). Each charge's start came from a search of many sites, shapes and spins in r²SCAN and HSE06. HSE06 relaxed those starts. To find two states that a downhill path joins, one charge's structure is then given the other charge and relaxed. Each method relaxed both states at those spins, and followed each along the line through the minima, with closed shells kept unpolarised. Lower electronic states were searched for at both minima's structures, and not at the other points. The points take a looser SCF tolerance than the default, which moved a test's energy by under 0.2 meV. Where the carrier leaves its orbital on the defect, the difference of the two curves is extended as a straight line. Levels have Kumagai and Oba's correction (Phys. Rev. B 89, 195205), and count from that method's own band edges. The ions beyond the cell are added, as a second vibration that a point charge displaces, to the relaxation energies, Huang–Rhys factors, light, barriers and cross-sections. Cross-sections follow Alkauskas, Yan and Van de Walle (Phys. Rev. B 90, 075202), on each method's anharmonic curves. All take HSE06's electron–phonon coupling with the bands within 26 meV of the edge, uncorrected for the cell's charge, and a point charge's Sommerfeld factor at HSE06's harmonic mean mass. That analysis is by our own code. There is no spin–orbit coupling, dispersion term, vibrational entropy or narrowing of the gap by vibrations.", "lab_check": {"result": "This kind missed most of the marks that were set before it was compared with measurements. Only its levels passed. The figures are HSE06's, mostly for Si, Ge and GaN, and no gate oxide or silicon nitride was checked.", "levels": "Passed in HSE06 and DD-r²SCAN, and missed in the other two. 55 of 57 were found, and missed by 0.13 eV on average (10% of the gap), and by up to 0.67. DD-r²SCAN's missed by 0.13, HISS's by 0.18 and r²SCAN's by 0.28. Differences within a host missed by 0.14 eV, which is 90% of their mean size, though those over 0.2 eV had the right sign in 93% of pairs. The only three in oxides (Ga₂O₃ and ZnO) were all about 0.4 eV too shallow (34 to 71% of their depth). HSE06's gaps of GaN and AlN are 8% too narrow, and the other hybrids' 5 to 16% too wide. Oxides' gaps may be further off.", "relaxation_energies": "Missed. 20 were too large by 0.17 eV on average (53% of the measured mean), as an offset and not a factor, and the other hybrids' were larger still. In GaN about 0.07 eV of that comes from how the measured ones are defined. Changes within a host were good to 28%, and those over 0.1 eV had the right sign in 96% of pairs. Ten phonon energies were 37% too low, largely as they leave out the ions beyond the cell.", "light": "Missed. All 16 energies were too low, by 0.45 eV on average (17%; DD-r²SCAN's missed by 12% and HISS's by 11%) and by up to 1.3 in ZnO, though changes over 0.2 eV within a host all had the right sign. Ten widths in GaN were within 11% on average, but their order was unreliable.", "cross_sections": "Missed badly. 30 of 44 got a value. The 16 that release under three times their relaxation energy were off by a median factor of 10, and by up to 10⁵. The other 14 were off by a median factor of about 6,000, and by up to 10¹⁰ or more, nearly all too low, as were all 7 at attractive centres.", "barriers": "Missed. The cross-sections' own had a value for only 11, which missed by 0.02 eV on average, or as much as their size. Of the 16 classical barriers on the curves, 8 were under 0.1 eV, and the rest were 0.12 to 2.3 eV. So a high barrier or a small cross-section here doesn't show that the real capture is slow."}, "known_error": "A random sample, of 69 levels of 25 defects, was repeated in HSE06 in a cell about twice as large, at one k-point. In gaps over 2 eV the levels moved by 0.3% of the gap on average, the relaxation energies by 1.5% of their mean and the barriers by 5% of theirs. In narrower gaps those were 1.3%, 7% and 27%, the last mostly in a few cases. Cross-sections typically moved under twofold, but at worst by over 10⁵ (in Ge). By the later, fuller set of those repeats, about one in nine distances between the minima, and one in seven Huang–Rhys factors, moved by 10% or more. Searching 26 crossings in all coordinates changed their barriers by about 20% of their mean, and lowered 5 by over 0.1 eV. In a small cell, VASP's HSE06 repeated 172 sums of the two relaxation energies to 0.3% of their mean in the wider gaps, and to 0.5% in the narrower. In one more it ended in another electronic state, and was 55% higher. A barrier that rests on an extended curve is rough. Searching 47 defects again, with three times the random moves, found a state that was over 0.1 eV lower at 5 of their 154 stable charges (3%), all in oxides.", "definitions": "Q is the mass-weighted distance along the straight line from the higher charge's minimum (x = 0) to the lower's (x = 1). A charge's relaxation energy is its energy at the other's structure above its own minimum. Its phonon energy is from the cell's curvature along Q about that minimum, and its Huang–Rhys factor counts the phonons in its relaxation. A barrier on the curves is the least classical energy at which the two states meet, with the carrier at its band's edge. Tunnelling or a crossing off the line can make a real activation energy far lower, and a repulsive centre's field adds to it. Marcus's is (released − λ)²/4λ, for the mean relaxation energy λ, where the two are within twofold. A capture is inverted if it releases more than the final charge's relaxation energy. Light's energies are vertical ones, between the level and that band's edge. They're given where they lie in the gap and both charges keep the carrier on the defect, and don't show that it glows. A width is at half height, for a Gaussian. It takes one vibration along the line for all those in the cell, and so is narrower than they would give wherever soft and stiff ones both take part. A cross-section is for direct capture by many phonons alone, into one final structure, and is the coefficient over √(3kT/m), with the density-of-states mass. It leaves out capture through excited or hydrogen-like states, other vibrations, Auger capture and light, so a real one can be far larger. The carrier is taken to be in its band, though many oxides trap holes by themselves. A host's atom between the sites, with an empty site beside it, has sometimes just swung aside by about 1 Å, with its bonds whole. A small v is a vacancy.", "notes_with_values_in_HSE06_unless_they_name_another_method": ["Some of these results are doubtful; see the notes after them."], "band_gap_eV": {"HSE06": 5.77, "DD-r²SCAN": 6.95, "HISS": 6.62, "r²SCAN": 4.99}, "level_above_valence_band_eV": {"HSE06": 4.34, "DD-r²SCAN": 4.95, "HISS": 5.04, "r²SCAN": 3.64}, "distance_between_the_minima_u½Å": {"HSE06": 4.42, "DD-r²SCAN": 4.65, "HISS": 4.65, "r²SCAN": 4.29}, "longest_move_of_an_atom_Å": {"HSE06": 0.28, "DD-r²SCAN": 0.3, "HISS": 0.3, "r²SCAN": 0.27}, "part_of_each_relaxation_energy_from_ions_beyond_the_cell_eV": 0.21, "states": [{"charge": -3, "net_spin_μB": 1, "structure_in_HSE06": "One Pt lies 0.55 Å from a 4-fold site of Si, with 4 N at 2.00 to 2.28 Å and 1 Si at 2.30 Å. Of the host's other atoms, these have drawn together: Si–N from 3.11 to 1.98 Å.", "relaxation_energy_eV": {"HSE06": 1.15, "DD-r²SCAN": 1.24, "HISS": 1.32, "r²SCAN": 1.01}, "phonon_energy_meV": {"HSE06": 23, "DD-r²SCAN": 23, "HISS": 24, "r²SCAN": 22}, "Huang_Rhys_factor": {"HSE06": 43.0, "DD-r²SCAN": 46.0, "HISS": 48.0, "r²SCAN": 39.0}}, {"charge": -4, "net_spin_μB": 0, "structure_in_HSE06": "One N lies between the sites, with 3 Si at 1.75 to 1.88 Å and 1 Pt at 2.04 Å. One Pt lies 0.80 Å from a 4-fold site of Si, with 4 N at 2.04 to 2.48 Å and 2 Si at 2.26 to 2.40 Å. A 3-fold site of N is empty, 1.09 Å from the N and 1.06 Å from the Pt. Those two atoms are 2.04 Å apart.", "relaxation_energy_eV": {"HSE06": 1.11, "DD-r²SCAN": 1.17, "HISS": 1.16, "r²SCAN": 1.1}, "phonon_energy_meV": {"HSE06": 23, "DD-r²SCAN": 22, "HISS": 22, "r²SCAN": 24}, "Huang_Rhys_factor": {"HSE06": 41.0, "DD-r²SCAN": 45.0, "HISS": 46.0, "r²SCAN": 39.0}}], "electron_capture": {"reaction": "Pt_Si(-3) + e⁻ → Pt_Si(-4)", "centre": "repulsive", "energy_released_eV": {"HSE06": 1.43, "DD-r²SCAN": 2.0, "HISS": 1.59, "r²SCAN": 1.35}, "barrier_on_the_curves_eV": {"HSE06": 0.03, "HISS": 0.06, "r²SCAN": 0.02}, "Marcus's_barrier_eV": {"HSE06": 0.02, "DD-r²SCAN": 0.13, "HISS": 0.02, "r²SCAN": 0.02}, "emitted_light_eV": {"HSE06": 0.31, "DD-r²SCAN": 0.83, "HISS": 0.42, "r²SCAN": 0.25}, "its_width_at_0_K_eV": {"DD-r²SCAN": 0.48}, "absorbed_light_that_frees_the_carrier_eV": {"HSE06": 2.57, "DD-r²SCAN": 3.24, "HISS": 2.91, "r²SCAN": 2.36}, "doubts_on_the_cross_section": "With the coupling at Pt_Si(-3) instead, HSE06 gives under 1e-24 cm². A point charge overstates the repulsion of so heavy or weakly screened a carrier.", "direct_multiphonon_cross_section_at_300_K_cm²": {"HSE06": 6.9e-23, "DD-r²SCAN": 1.4e-24, "HISS": 4.2e-23, "r²SCAN": 8.6e-23}, "its_range_among_the_hybrids_in_decades": 1.7, "in_HSE06": {"coupling_eV_per_u½Å": 0.0058, "coupling_taken_at": "Pt_Si(-4)", "Sommerfeld_factor_at_300_K": 1.1e-07, "coefficient_at_300_K_cm³_per_s": 9.5e-16, "cross_section_cm²": {"150 K": "under 1e-24", "450 K": 7.3e-22}, "its_activation_energy_near_300_K_eV": 0.16}}, "hole_capture": {"reaction": "Pt_Si(-4) + h⁺ → Pt_Si(-3)", "centre": "attractive", "energy_released_eV": {"HSE06": 4.34, "DD-r²SCAN": 4.95, "HISS": 5.04, "r²SCAN": 3.64}, "barrier_rests_on_an_extended_curve_in": "HSE06, DD-r²SCAN and HISS", "barrier_on_the_curves_eV": {"HSE06": "over 2.5", "DD-r²SCAN": "over 2.5", "HISS": "over 2.5", "r²SCAN": "not found, as too few points count"}, "Marcus's_barrier_eV": {"HSE06": 2.28, "DD-r²SCAN": "over 2.5", "HISS": "over 2.5", "r²SCAN": 1.59}, "emitted_light_eV": {"HSE06": 3.2, "DD-r²SCAN": 3.72, "HISS": 3.71, "r²SCAN": 2.63}, "its_width_at_0_K_eV": {"HSE06": 0.48, "DD-r²SCAN": 0.48, "HISS": 0.5, "r²SCAN": 0.46}, "absorbed_light_that_frees_the_carrier_eV": {"HSE06": 5.46, "DD-r²SCAN": 6.12, "HISS": 6.2, "r²SCAN": 4.74}, "doubts_on_the_cross_section": "In HSE06 the capture releases over three times its relaxation energy, where one vibration gives far too little, and other routes usually take over. An attractive centre often captures much faster through its hydrogen-like states.", "direct_multiphonon_cross_section_at_300_K_cm²": {"HSE06": "under 1e-24", "DD-r²SCAN": "under 1e-24", "HISS": "under 1e-24"}, "in_HSE06": {"coupling_eV_per_u½Å": 0.0074, "coupling_taken_at": "Pt_Si(-3)", "Sommerfeld_factor_at_300_K": 82.0}}, "agreement_between_methods": {"the_level_lies": {"in the gap's upper half": "HSE06, DD-r²SCAN, HISS and r²SCAN"}, "the_lower_barrier_on_the_curves_is": {"the electron's": "HSE06, DD-r²SCAN and HISS"}, "the_electron's_capture_is": {"inverted": "HSE06, DD-r²SCAN, HISS and r²SCAN"}, "the_hole's_capture_is": {"inverted": "HSE06, DD-r²SCAN, HISS and r²SCAN"}, "range_of_λ_among_the_hybrids_as_percent_of_its_mean": 10}, "atoms_in_HSE06": {"orbital_that_takes_the_carrier": "By Löwdin's projections at x = 0.5 and one k-point, which can make like atoms differ, it has 52% on Pt1 (mostly d) and 22% on N3 (mostly p), and 1% on the half of the atoms that is furthest from the defect.", "bonds_and_near_distances_that_change_most_Å_from_-3_to_-4": ["Si1–Pt1 2.840 → 2.402", "N3–Pt1 2.157 → 2.485", "Si2–N2 1.976 → 1.875", "Si1–N5 1.710 → 1.767", "Si1–N2 1.702 → 1.748", "N4–Si1 1.758 → 1.802"], "columns": "atom | place at x = 0, in Å from the defect's middle | move to x = 1, in Å | moments at x = 0 and 1, in μB | Bader charges likewise", "nearest_atoms": ["Pt1 | 0.00 0.00 0.00 | -0.15 -0.21 -0.11 | 0.58 0.00 | 0.10 -0.37", "N1 | 1.90 -0.37 0.50 | -0.10 -0.06 -0.02 | 0.03 0.00 | -2.14 -2.17", "N2 | -1.53 0.23 -1.35 | -0.02 0.13 -0.12 | 0.02 0.00 | -2.13 -2.10", "N3 | 0.26 2.10 0.42 | 0.02 0.06 0.07 | 0.16 0.00 | -2.10 -2.27", "Si1 | -2.36 -1.22 -1.01 | 0.18 0.04 0.07 | 0.03 0.00 | 3.16 3.07", "N4 | -2.21 -2.18 0.46 | -0.11 -0.05 0.07 | 0.03 0.00 | -2.39 -2.39", "Si2 | -3.13 1.35 -1.04 | 0.04 0.01 0.00 | 0.00 0.00 | 3.17 3.17", "N5 | -3.78 -0.27 -0.93 | 0.08 -0.01 0.06 | 0.00 0.00 | -2.39 -2.38"]}, "curves_in_HSE06": {"columns": "x | Q in u½Å | the cell's energy in eV above its own minimum, of Pt_Si(-3) | of Pt_Si(-4). Brackets mark a point that the curve leaves out, as one charge's electrons are changing their state there or before it, and a dash one that wasn't obtained.", "points": ["-1.23 | -5.41 | 2.630 | 4.911", "-0.94 | -4.15 | 1.429 | 3.522", "-0.65 | -2.87 | 0.630 | 2.451", "-0.36 | -1.58 | 0.175 | 1.635", "0.00 | 0.00 | 0.000 | 0.908", "0.25 | 1.10 | 0.071 | 0.534", "0.50 | 2.21 | 0.263 | 0.254", "0.75 | 3.31 | 0.555 | 0.069", "1.00 | 4.42 | 0.940 | 0.000", "1.36 | 6.02 | 1.720 | 0.193", "1.62 | 7.17 | 2.531 | 0.647", "1.87 | 8.27 | 3.622 | 1.451", "2.11 | 9.30 | (5.039) | 2.659"]}, "host_crystal": {"primitive_cell_Å": ["0.0000 0.0000 -2.9061", "3.8027 -6.5865 0.0000", "-7.6055 0.0000 0.0000"], "supercell_matrix": [[0, 2, 1], [0, 1, -1], [-4, -1, 0]], "nearest_image_Å": 13.2, "means_over_directions_in_r²SCAN": {"optical_permittivity": 4.02, "static_permittivity": 7.75, "mean_longitudinal_optical_phonon_meV": 130}, "masses_of_one_band_and_valley_in_HSE06": {"electron": {"density_of_states": 0.71, "harmonic_mean": 0.47}, "hole": {"density_of_states": 1.0, "harmonic_mean": 0.96}}}, "notes_on_the_results": {"notes_with_values_in_HSE06_unless_they_name_another_method": ["In HSE06, DD-r²SCAN, HISS and r²SCAN the charge correction of Pt_Si(-4) is large or fits poorly, so the level is less sure."]}, "run_times": ["HSE06 relaxation and search for lower electronic states in our DFT code, 3 runs (168 atoms): 18 to 20 s each on one H200.", "HSE06 in our DFT code: both charges' relaxations, the points of both curves, and the searches for lower electronic states (168 atoms): 159 s on one H200.", "HSE06 relaxation of the perfect supercell, and band edges in the primitive cell, in our DFT code (168 atoms): 27 s on one H200.", "HSE06 electron–phonon couplings with the band edges in our DFT code (168 atoms): 97 s on one H200.", "DD-r²SCAN in our DFT code: both charges' relaxations, the points of both curves, and the searches for lower electronic states (168 atoms): 209 s on one H200.", "DD-r²SCAN relaxation of the perfect supercell, and band edges in the primitive cell, in our DFT code (168 atoms): 15 s on one H200.", "HISS in our DFT code: both charges' relaxations, the points of both curves, and the searches for lower electronic states (168 atoms): 204 s on one H100.", "HISS relaxation of the perfect supercell, and band edges in the primitive cell, in our DFT code (168 atoms): 37 s on one H200.", "r²SCAN in our DFT code: both charges' relaxations, the points of both curves, and the searches for lower electronic states (168 atoms): 479 s on 32 vCPUs (AMD EPYC).", "r²SCAN relaxation of the perfect supercell, and band edges in the primitive cell, in our DFT code (168 atoms): 10 s on 32 vCPUs (AMD EPYC)."]}